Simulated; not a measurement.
{"formula": "V12RhGe3", "space_group": "Pmmm", "property": "optical response and colour of a metal", "method": {"name": "r²SCAN", "program": "dft", "known_error": "In our tests on 21 metals, its reflectance near 633 nm missed the measured one by 4 percentage points in the median, but by 19 to 28 in copper, TiN and AuAl₂, and in an earlier test by 38 in VN."}, "notes": ["The spectrum is that of independent particles, without local fields or spin–orbit coupling. The free electrons' damping isn't calculated, but taken as 0.1 eV. The transitions between bands are smeared by 0.1 eV, and their lifetimes, which would smooth peaks and dips, are left out.", "A reflectance is a flat surface's at normal incidence, and the colour is that of its mirror reflection in daylight. They and ε are means over polarisations. The film is free-standing and has that mean ε, and the sunlight is AM1.5G. The sphere is far smaller than the wavelength, and a value for a range is a mean over photon energy.", "The lowest plasmon is taken as the first energy at which ε₁ rises through zero with an ε₂ under 2, or under 5 if that zero is sharp. The strongest peak of energy loss can lie far higher. Over 8 eV ε₁ often grazes zero, so the plasmon can be many eV wide, and another zero could have counted. Its energy hasn't been tested against measurement."], "structure": {"cell": {"a": 4.732, "b": 4.733, "c": 9.486}, "sites": [["V", "2m", 0, 0.2512, 0], ["V", "2n", 0, 0.2463, 0.5], ["V", "2s", 0.5, 0, 0.1186], ["V", "2s", 0.5, 0, 0.3694], ["V", "4x", 0.2504, 0.5, 0.2504], ["Rh", "1f", 0.5, 0.5, 0], ["Ge", "1h", 0.5, 0.5, 0.5], ["Ge", "2q", 0, 0, 0.2514]], "relaxed_in": "r²SCAN", "starting_structure": "a calculated one from the Alexandria database"}, "values": {"unscreened_plasma_energy_of_free_electrons_eV": 2.31, "least_unscreened_plasma_energy_over_polarisations_eV": 2.1, "polarisation_of_plasmon_and_onset": "along b", "lowest_plasmon_eV": 20.15, "interband_onset_eV": null, "reflectance_percent": {"450 nm": 58, "550 nm": 63, "633 nm": 64, "650 nm": 65}, "permittivity_at_633_nm": {"ε1": -5.9, "ε2": 32}, "interband_ε2": {"0.5 eV": 120, "0.75 eV": 65, "1 eV": 56, "1.25 eV": 50, "1.5 eV": 47, "2 eV": 32, "3 eV": 19, "5 eV": 9.6}, "plasmonic_quality_−ε1/ε2_at_633_nm": 0.18, "colour_CIELAB": {"L*": 83, "a*": 0, "b*": 4, "C*": 4}, "sunlight_absorbed_by_an_opaque_piece_percent": 35, "daylight_through_a_10_nm_film_percent": 15, "width_of_hyperbolic_range_eV": 0.0, "absorption_of_a_small_sphere_in_water_um2_per_um3": {"400 to 700 nm": 11, "700 to 1350 nm": 3.0}, "mean_interband_ε2_from_800_to_2500_nm": 62}, "ground_state": {"method": "r²SCAN", "program": "dft", "energy_above_hull_meV_per_atom": 5, "magnetic_order": "none"}, "notes_on_the_results": {"notes": ["The free electrons' plasma energy is 2.31 eV (2.3 along a, 2.5 along b and 2.1 along c). The plasmon is given for light polarised along b, where the crystal conducts best. That polarisation's ε₁ first rises through zero at 0.84 eV, but with an ε₂ of 62 that is too damped to count as a plasmon. The lowest zero that is sharp, or has little loss, is the plasmon at 20.15 eV.", "For light polarised along b, the ε₂ of the transitions between bands is already over 1 at 0.3 eV, the lowest energy that is looked at, so no onset is given. A clear window, in which it stays under 1 just above the plasmon, is looked for only where the plasmon lies under 5 eV.", "The absorption of a small sphere of it in water has no strong, clear peak between 0.5 and 5 eV, but rises to 56 μm² per μm³ by 5 eV. The sphere's plasmon needs ε₁ near −3.5 and a small ε₂.", "From 1.35 eV to 1.52 eV, ε₁ is negative for one polarisation and positive for another, and that is the widest of several such stretches. But to count as hyperbolic it has to be larger in size than ε₂ in both, and no such range is 0.05 eV wide. Within that stretch it comes nearest at 1.46 eV, where ε is −3.3 + 45i along a, 3.8 + 52i along b and −0.18 + 48i along c."]}, "run_times": {"this_property": ["r²SCAN single point with independent-particle optics (16 atoms, 294 k-points, 147-point k-mesh for the optics, 241 bands, k·p interpolation between the k-points): 1.9 min on 4 vCPUs (AMD EPYC)."]}}